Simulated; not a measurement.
{"material": "amorphous SiO₂/largely crystalline HfO₂ with an oxide layer of 50% B and 50% Zr", "family": "dipole layers between amorphous silica and largely crystalline hafnia", "design": {"dopant": "B", "codopant": "Zr", "share": 50}, "added_cations_1e14_per_cm2": {"B": 3.63, "Zr": 3.63}, "method": "Learned potentials made this structure. NEP89 quenched the two films, and PET-MAD relaxed them, and then, with every mass set to 25 u, melted the middle of the stack at 5000 K, held it at 3200 K for 4.5 ps, cooled it to 1400 K in 9 ps and then to 100 K, and relaxed it. r²SCAN at 500 eV (PAW, Γ point, dipole correction) then relaxed it for up to 12 steps, towards 0.12 eV/Å. Atoms tagged 0 stayed where the potentials put them, and those tagged 2 moved as one body. The undoped stacks' and crystalline oxides' values were calculated beforehand in the DFT code, with the same PAW files. A threshold shift is the vacuum step of a blank, which is the same stack with a layer of HfO₂, less this stack's.", "check_against_measurements": "This method missed its check: for six elements, differences between mean shifts were 0.32 V off, where 0.25 was allowed and predicting no change gives 0.44. That supports a large change's direction, and not its size. The other quantities are unchecked. No measured shift was compared for B. No measured shift was compared for Zr.", "limits": "There is no silicon channel, gate metal or fixed charge, and the layer was put at the interface by hand. The potentials have no explicit long-range electrostatics. PET-MAD's energies favour large dipoles more than r²SCAN's do, so it probably exaggerates differences between layers. The slab's free faces can set its gap. The melt's height is fixed by an assumed volume for each oxide, which the added thickness mostly repeats.", "note": "This is one small glass. Its step scatters from glass to glass by 0.6 to 1.2 V, depending on the layer, so only the mean of many is a prediction. A state's shares are as the DFT code divides it among the atoms, and another division would give other shares.", "zero_of_the_shifts": "The blank only adds HfO₂ to HfO₂, which should shift nothing, yet its vacuum step lies 0.26 ± 0.05 V from that of the stack with no layer, for an unknown cause. So the zero of these shifts is unsure by about that much, and those from the blank were mostly more negative than the measured ones. This layer's mean shift is negative from the blank and positive from the stack with no layer, so the calculation doesn't show which way it moves a threshold.", "threshold_shift_of_all_cells_V": {"mean": -0.126, "standard_error": 0.064, "cells": 127, "mean_from_the_stack_with_no_layer": 0.138}, "r2SCAN": {"vacuum_step_hafnia_less_silica_eV": -0.337, "slab_gap_eV": 3.302, "highest_filled_state_shares": {"O": 0.95, "Si": 0.0, "Hf": 0.05, "B": 0.0, "Zr": 0.0}, "lowest_empty_state_shares": {"O": 0.28, "Si": 0.02, "Hf": 0.01, "B": 0.01, "Zr": 0.68}, "threshold_shift_V": -1.208, "largest_force_left_eV_per_angstrom": 2.018, "dopants": {"B": {"effective_coordination_number": 3.18, "oxygen_bond_angstrom": 1.397, "share_of_its_oxygens_on_Si": 0.27, "share_of_its_oxygens_on_Hf": 0.55}, "Zr": {"effective_coordination_number": 4.53, "oxygen_bond_angstrom": 2.041, "share_of_its_oxygens_on_Si": 0.39, "share_of_its_oxygens_on_Hf": 0.44}}, "Si_O_Si_bridges": 40, "oxygens_on_one_Si": 17, "O_O_bonds": 0}, "structure_from_the_learned_potentials": {"cell_angstrom": [10.5, 10.5, 29.0], "elements": "O Si Si Si O O O Si O O O O O O O Si O O Si Si O O Si O O Si O O Si O Si O Si O Si O O O Si O O O O O Si Si O O O Si O O O O Si O O Si O O O O O Si O Si O Si Si Si O O O O O Hf O Hf O O Hf Hf Hf Hf Hf O O O Hf O O O O Hf O Hf O O O O O O O O O O O O O Hf O Hf Hf O Hf Hf O O O O Hf Hf O O O Hf O O Hf O Hf Hf Hf O O O Hf O O O O Hf O O B O O B O O O Zr B O O O Zr O O B O O O Zr Zr O", "tags": "1110101001101010110001001000111010000111111011110110101010000101001110101111211111112121212222212212122212221221222111112111222111222211221221211111111111111111111111", "positions_angstrom": [[1.346, 8.609, 12.619], [5.768, 9.209, 10.265], [1.487, 5.423, 13.732], [6.634, 8.382, 7.506], [5.529, 1.43, 12.973], [3.826, 2.789, 8.821], [8.492, 0.325, 14.684], [9.465, 2.589, 8.274], [0.504, 2.255, 7.81], [7.994, 6.193, 13.072], [10.09, 7.501, 11.111], [0.215, 10.23, 7.768], [4.611, 8.025, 10.058], [9.564, 5.928, 6.087], [5.17, 0.218, 10.51], [0.152, 10.073, 6.132], [0.189, 2.792, 11.737], [7.618, 4.222, 11.24], [8.408, 1.641, 5.837], [4.251, 2.934, 7.282], [5.741, 6.997, 7.508], [3.249, 0.396, 12.304], [5.97, 5.375, 7.429], [7.142, 5.053, 6.365], [6.002, 6.155, 11.181], [5.689, 0.572, 6.099], [8.088, 7.968, 6.963], [10.138, 7.206, 8.397], [10.227, 1.477, 10.915], [0.255, 6.522, 13.662], [7.052, 5.363, 10.226], [8.391, 1.663, 7.472], [3.496, 3.657, 10.124], [6.766, 9.087, 8.948], [2.854, 0.858, 6.145], [1.548, 0.157, 5.473], [4.211, 0.313, 5.429], [0.957, 0.823, 10.019], [9.744, 6.573, 9.839], [6.313, 4.259, 13.642], [3.852, 5.272, 10.201], [9.247, 8.745, 13.301], [1.896, 3.637, 10.027], [4.683, 4.481, 6.982], [10.497, 7.816, 12.638], [4.469, 6.625, 10.899], [0.564, 0.203, 14.159], [9.218, 2.12, 9.804], [3.076, 2.492, 6.22], [7.725, 4.616, 12.804], [10.333, 5.113, 10.24], [6.43, 4.784, 8.865], [8.142, 6.443, 9.78], [9.149, 4.119, 7.878], [8.404, 3.302, 17.906], [2.651, 0.53, 7.755], [3.79, 7.046, 12.289], [9.586, 7.378, 6.864], [9.504, 0.503, 5.439], [8.792, 3.213, 5.438], [6.974, 1.133, 5.249], [4.152, 2.728, 11.281], [6.045, 9.573, 6.594], [4.536, 1.168, 11.713], [5.433, 1.809, 7.136], [8.686, 4.574, 6.384], [9.53, 0.514, 12.024], [9.593, 10.442, 13.58], [0.794, 4.12, 11.065], [1.196, 0.878, 8.389], [5.919, 1.349, 16.0], [10.424, 8.464, 5.966], [8.742, 10.396, 19.782], [1.798, 4.664, 17.826], [1.38, 2.726, 19.988], [9.448, 4.769, 15.256], [10.25, 1.337, 21.936], [10.432, 4.198, 19.692], [1.519, 5.38, 20.086], [6.496, 8.864, 14.896], [10.272, 1.229, 19.493], [7.205, 10.181, 16.128], [10.266, 8.846, 19.511], [6.887, 9.445, 19.574], [6.75, 5.116, 23.325], [1.02, 4.586, 15.063], [5.002, 9.068, 23.689], [1.298, 0.006, 20.114], [5.002, 7.7, 22.219], [3.054, 5.672, 14.105], [3.246, 3.866, 21.739], [6.75, 6.584, 21.93], [10.254, 3.866, 21.742], [10.25, 5.115, 23.328], [3.248, 1.337, 21.934], [8.226, 6.829, 17.935], [4.997, 3.819, 23.689], [1.503, 9.065, 23.691], [4.677, 2.735, 20.05], [10.249, 6.585, 21.934], [0.136, 10.295, 17.92], [1.502, 3.818, 23.701], [1.499, 1.008, 23.751], [8.5, 1.011, 23.75], [8.561, 6.304, 16.044], [8.496, 6.263, 23.748], [6.757, 3.864, 21.742], [5.001, 1.009, 23.743], [3.246, 0.735, 18.248], [5.001, 2.45, 22.218], [6.758, 9.113, 21.736], [3.204, 9.807, 19.784], [1.499, 7.7, 22.216], [1.499, 6.262, 23.748], [8.501, 7.702, 22.217], [3.156, 3.996, 19.508], [8.97, 2.655, 20.196], [5.146, 7.904, 19.911], [2.813, 6.615, 16.465], [1.552, 7.968, 20.127], [10.25, 10.362, 23.322], [1.937, 6.713, 18.499], [3.991, 5.949, 19.086], [5.125, 4.632, 15.558], [3.252, 6.586, 21.934], [6.752, 10.365, 23.321], [10.252, 9.114, 21.735], [8.439, 7.822, 19.967], [5.199, 1.671, 18.396], [10.43, 7.185, 18.248], [1.499, 2.453, 22.225], [8.502, 2.454, 22.223], [3.249, 10.361, 23.32], [8.505, 3.82, 23.7], [6.268, 6.502, 18.365], [8.743, 4.822, 18.585], [3.249, 5.114, 23.326], [6.754, 1.336, 21.931], [5.108, 0.077, 19.992], [5.002, 6.262, 23.751], [8.504, 9.068, 23.692], [3.071, 4.44, 16.189], [3.249, 9.113, 21.734], [3.474, 7.945, 14.479], [5.615, 5.19, 14.452], [7.04, 2.579, 18.289], [2.791, 8.694, 18.119], [3.904, 6.798, 13.677], [3.965, 3.326, 17.672], [5.372, 6.468, 13.985], [8.912, 3.896, 13.577], [2.389, 9.9, 13.774], [5.16, 6.748, 19.107], [3.104, 0.267, 15.422], [7.96, 8.78, 17.53], [1.569, 4.855, 12.255], [7.042, 7.928, 13.287], [6.261, 10.432, 17.936], [8.433, 3.51, 16.288], [2.663, 7.68, 15.612], [3.293, 2.933, 14.913], [1.652, 8.574, 15.72], [6.557, 8.861, 11.661], [5.15, 2.466, 14.628], [2.009, 10.223, 16.959], [9.989, 2.706, 18.058]]}, "structure_after_r2SCAN": {"cell_angstrom": [10.5, 10.5, 29.0], "elements": "O Si Si Si O O O Si O O O O O O O Si O O Si Si O O Si O O Si O O Si O Si O Si O Si O O O Si O O O O O Si Si O O O Si O O O O Si O O Si O O O O O Si O Si O Si Si Si O O O O O Hf O Hf O O Hf Hf Hf Hf Hf O O O Hf O O O O Hf O Hf O O O O O O O O O O O O O Hf O Hf Hf O Hf Hf O O O O Hf Hf O O O Hf O O Hf O Hf Hf Hf O O O Hf O O O O Hf O O B O O B O O O Zr B O O O Zr O O B O O O Zr Zr O", "tags": "1110101001101010110001001000111010000111111011110110101010000101001110101111211111112121212222212212122212221221222111112111222111222211221221211111111111111111111111", "positions_angstrom": [[1.419, 8.867, 12.352], [5.841, 9.284, 10.301], [1.546, 5.666, 13.731], [6.634, 8.382, 7.506], [5.532, 1.591, 12.964], [3.826, 2.789, 8.821], [8.733, 0.665, 14.653], [9.465, 2.589, 8.274], [0.504, 2.255, 7.81], [8.1, 6.308, 13.37], [9.97, 7.73, 11.045], [0.215, 10.23, 7.768], [4.639, 8.158, 10.077], [9.564, 5.928, 6.087], [5.355, 0.34, 10.497], [0.152, 10.073, 6.132], [0.216, 2.882, 11.703], [7.784, 4.398, 11.272], [8.408, 1.641, 5.837], [4.251, 2.934, 7.282], [5.741, 6.997, 7.508], [3.282, 0.631, 12.036], [5.97, 5.375, 7.429], [7.142, 5.053, 6.365], [6.024, 6.206, 11.119], [5.689, 0.572, 6.099], [8.088, 7.968, 6.963], [10.138, 7.206, 8.397], [10.252, 1.58, 10.881], [0.374, 6.786, 13.452], [7.085, 5.398, 10.209], [8.391, 1.663, 7.472], [3.561, 3.777, 10.063], [6.766, 9.087, 8.948], [2.854, 0.858, 6.145], [1.548, 0.157, 5.473], [4.211, 0.313, 5.429], [0.963, 0.878, 10.01], [9.738, 6.664, 9.855], [6.355, 4.412, 13.447], [3.894, 5.396, 10.022], [9.384, 8.98, 13.296], [1.959, 3.756, 10.069], [4.683, 4.481, 6.982], [10.562, 8.089, 12.488], [4.512, 6.7, 10.807], [0.753, 0.456, 13.952], [9.203, 2.186, 9.803], [3.076, 2.492, 6.22], [7.848, 4.722, 12.862], [10.436, 5.301, 10.382], [6.43, 4.784, 8.865], [8.155, 6.469, 9.707], [9.149, 4.119, 7.878], [9.01, 4.172, 18.164], [2.651, 0.53, 7.755], [3.748, 6.998, 12.176], [9.586, 7.378, 6.864], [9.504, 0.503, 5.439], [8.792, 3.213, 5.438], [6.974, 1.133, 5.249], [4.33, 2.933, 11.215], [6.045, 9.573, 6.594], [4.674, 1.347, 11.625], [5.433, 1.809, 7.136], [8.686, 4.574, 6.384], [9.523, 0.635, 11.963], [9.738, 10.668, 13.516], [0.873, 4.225, 11.133], [1.196, 0.878, 8.389], [6.091, 1.83, 15.911], [10.424, 8.464, 5.966], [9.51, 11.323, 19.639], [2.14, 5.505, 17.917], [2.082, 3.65, 19.919], [9.473, 5.446, 15.1], [10.962, 2.309, 21.821], [11.223, 5.18, 19.554], [2.235, 6.37, 20.098], [6.66, 9.219, 14.933], [11.018, 2.169, 19.344], [7.435, 10.749, 16.021], [10.974, 9.774, 19.438], [7.621, 10.406, 19.445], [7.462, 6.088, 23.21], [1.011, 5.062, 15.131], [5.714, 10.04, 23.574], [2.023, 0.93, 19.962], [5.714, 8.672, 22.104], [3.086, 5.946, 14.156], [3.958, 4.837, 21.624], [7.462, 7.555, 21.815], [10.966, 4.837, 21.627], [10.962, 6.086, 23.212], [3.96, 2.308, 21.818], [8.842, 7.616, 17.904], [5.709, 4.79, 23.574], [2.215, 10.036, 23.576], [5.32, 3.643, 19.994], [10.961, 7.556, 21.819], [0.879, 11.134, 17.776], [2.214, 4.789, 23.586], [2.211, 1.979, 23.636], [9.212, 1.983, 23.635], [9.036, 7.169, 15.993], [9.208, 7.234, 23.633], [7.469, 4.835, 21.626], [5.713, 1.981, 23.628], [3.923, 1.494, 17.96], [5.713, 3.422, 22.103], [7.47, 10.085, 21.62], [3.86, 10.621, 19.593], [2.212, 8.671, 22.101], [2.211, 7.233, 23.633], [9.213, 8.673, 22.102], [3.846, 4.956, 19.508], [9.623, 3.615, 19.984], [5.822, 8.828, 19.74], [3.211, 7.223, 16.378], [2.309, 8.935, 19.994], [10.962, 11.333, 23.207], [2.564, 7.596, 18.406], [4.601, 6.883, 18.984], [4.99, 4.672, 15.234], [3.964, 7.557, 21.819], [7.464, 11.336, 23.206], [10.964, 10.085, 21.62], [9.133, 8.793, 19.864], [5.835, 2.612, 18.372], [11.057, 8.103, 18.2], [2.211, 3.424, 22.11], [9.214, 3.426, 22.108], [3.961, 11.332, 23.205], [9.217, 4.791, 23.585], [6.936, 7.192, 18.403], [9.446, 5.756, 18.652], [3.961, 6.085, 23.21], [7.466, 2.307, 21.816], [5.742, 0.947, 19.749], [5.714, 7.233, 23.636], [9.216, 10.039, 23.577], [3.135, 4.854, 16.242], [3.961, 10.084, 21.619], [3.632, 8.236, 14.197], [5.619, 5.271, 14.219], [7.506, 3.699, 18.475], [3.423, 9.521, 17.886], [3.978, 6.964, 13.561], [4.387, 4.165, 17.706], [5.425, 6.626, 13.884], [9.022, 4.036, 13.658], [2.504, 10.102, 13.516], [5.818, 7.61, 19.027], [3.651, 0.692, 14.886], [8.17, 9.491, 17.501], [1.667, 4.824, 12.392], [7.139, 8.137, 13.445], [7.402, 11.754, 17.934], [8.804, 4.422, 16.521], [3.017, 8.208, 15.479], [2.998, 3.018, 15.557], [2.156, 9.257, 15.615], [6.589, 8.9, 11.724], [4.792, 2.433, 14.658], [2.642, 11.06, 16.738], [10.63, 3.578, 17.924]]}, "run_times": ["melt and quench of 2 cells with the learned potential PET-MAD, 64 runs (166 atoms): 2,030 to 6,661 s each on 4 vCPUs (AMD EPYC, Intel Xeon).", "r²SCAN relaxation, 127 runs (166 atoms): 93 to 760 s each on 16 vCPUs (AMD EPYC, Intel Xeon).", "HSE06 single point, 4 runs (166 atoms): 392 to 608 s each on 16 vCPUs (AMD EPYC)."]}